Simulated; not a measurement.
{"formula": "In2Se3", "space_group": "Cc", "property": "point defect", "of": {"defect": "Sm on In's site", "site": ["In", "4a", 0, 0.0847, 0]}, "method": {"name": "HSE06 supercell at one k-point, with the atoms held where r²SCAN+rVV10 left them after a search in PBEsol, and corrected for its size, with the 4f electrons of Sm held in the core, as many as Sm³⁺ has", "program": "VASP 6.6.1, with our DFT code for the band gap and the permittivities, and pydefect 0.10.1 for the correction", "known_error": "This sort of defect wasn't checked systematically, but donors' levels deeper than 0.1 eV were 0.3 eV from measured ones on average, and anion vacancies' 0.5 eV; any level at which the 4f shell of Sm gains or loses an electron is missing, and so is any charge that needs one."}, "notes": ["Charges from +2 to −2 were calculated, in a supercell of 50 atoms whose images lie 11.6 Å apart. There, at one mean-value k-point, away from Γ, VASP relaxed 20 defect structures with PBEsol, and then, with r²SCAN+rVV10, the best at each charge that the defect held. A relaxation stops, often at its first step in the second functional, once it is predicted to gain under 4 meV more in the first or 8 meV in the second, and that gain is counted. One that runs out of steps may have up to 50 meV left. The size correction (after Kumagai and Oba) uses a static permittivity of 9.7 to 13.5 by axis. Of two sites it is on the one that is lowest at a charge of 0, by 0.03 eV in PBEsol. Its other charges were started only there, and on another site its levels may differ.", "VASP then ran HSE06 on one of the defect's structures and on the perfect cell, with the atoms held. Those are the states that were stable in r²SCAN or might become so, and the hybrid hasn't tested any other charge. The valence-band top is the perfect cell's highest level, moved by r²SCAN's step from its k-point to the true top, and the gap of 1.5 eV is HSE06's by our DFT code.", "The 4f electrons of Sm are held in the core, so any band edge, level or trapping that they would bring is left out.", "An electron that might trap itself beside it wasn't sought. Only the nearest neighbours are listed, so longer bonds may be left out."], "caution": "The crystal's structure or ground state is in some doubt; see the notes after the results.", "structure": {"cell": {"a": 7.093, "b": 12.275, "c": 7.077, "beta": 109.23}, "sites": [["In", "4a", 0, 0.0847, 0], ["In", "4a", 0.0281, 0.2558, 0.5036], ["Se", "4a", 0.1249, 0.4243, 0.3517], ["Se", "4a", 0.138, 0.2669, 0.8956], ["Se", "4a", 0.1781, 0.0801, 0.3912]], "relaxed_in": "r²SCAN+rVV10", "starting_structure": "a calculated one from the Alexandria database"}, "values": {"host_band_gap_eV": 1.48, "stable_charges": [0], "transition_levels": []}, "ground_state": {"method": "r²SCAN+rVV10", "program": "our DFT code", "energy_above_hull_meV_per_atom": 9, "magnetic_order": "none"}, "repeats": [{"of": "the study of a defect in HSE06", "report": ["Our DFT code repeated one HSE06 run for each charge that counts, on the structure that was picked from VASP's runs, with other PAW files. Counting from the valence-band top, it has no level in the gap. VASP's values are in brackets. The gap, the step from the supercell's k-point to the true valence-band top and the permittivity weren't repeated. Our DFT code's orbitals weren't examined, so VASP's runs decide which states count. The f projector that our DFT code uses for Sm was set by agreement with VASP, so this repeat isn't wholly independent.", "VASP finds no donor level, and the states that our DFT code repeated give none. VASP finds no acceptor level, and the states that our DFT code repeated give none."], "run_times": {"this_calculation": ["Our DFT code, HSE06 single point (50 atoms, 1 k-point): 4.9 min on 16 vCPUs (Intel Xeon).", "Our DFT code, HSE06 single point (50 atoms, 1 k-point): 83 s on 16 vCPUs (Intel Xeon).", "Our DFT code, r²SCAN+rVV10 single point with band energies (10 atoms, 4×4×4 k-mesh, bands at 26 k-points): 40 s on 4 vCPUs (Intel Xeon).", "Together these used 1.7 vCPU-hours."]}}], "notes_on_the_results": {"notes": ["The defect is neutral at every Fermi level, with no level found in the gap. No positive state was found to be stable in the gap. No negative state was found to be stable in the gap.", "Counting from the valence-band top, the study from r²SCAN+rVV10's energies, in the same gap, has no level in the gap.", "At a charge of 0, it has 4 Se at 2.72 to 2.82 Å, where In had 4 Se at 2.52 to 2.64 Å.", "The remaining notes are on the crystal's structure and ground state.", "The crystal lies 9 meV per atom above another structure of this formula, one built by analogy with a form of In₂S₃, in space group I4_1/amd.", "At its size, the gap in r²SCAN+rVV10 is typically 20 to 40% too narrow, by our tests, and can be under half the real one."]}, "run_times": {"this_property": ["Our DFT code, r²SCAN single point, 2 runs (10 atoms): 14 s (36 k-points) and 36 s (135 k-points) on 4 vCPUs (AMD EPYC).", "Our DFT code, r²SCAN single point with band energies, 2 runs (10 atoms, 36 k-points): 15 s (bands at 5 k-points) and 38 s (bands at 64 k-points) on 4 vCPUs (AMD EPYC).", "Our DFT code, HSE06 single point (10 atoms, 4×4×4 k-mesh): 2.8 min on 16 vCPUs (AMD EPYC).", "Our DFT code, r²SCAN single point with band energies (10 atoms, 4×4×4 k-mesh, bands at 4 k-points): 24 s on 4 vCPUs (AMD EPYC).", "Our DFT code, r²SCAN DFPT Γ-point phonons, permittivity and Born charges with their ground state (10 atoms, 100 k-points, further k-points of its own for the field's response): 2.2 min on 16 vCPUs (AMD EPYC).", "pydefect, finite-size charge corrections, 17 runs: 1 to 2 s each on 4 vCPUs (AMD EPYC), summing to 27 s.", "Its runs, timed or not, include those on the perfect crystal, and the semilocal search for the defect's structures."]}}